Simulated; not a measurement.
{"formula": "BeZnSi2P4", "space_group": "I-4", "property": "point defect", "of": {"defect": "P vacancy"}, "method": {"name": "HSE06 supercell at one k-point, with the atoms held where r²SCAN left them after a search in PBEsol, and corrected for its size", "program": "VASP 6.6.1, with our DFT code for the band gap and the permittivities, and pydefect 0.10.1 for the correction", "known_error": "Seven anion vacancies' levels were 0.5 eV from measured ones on average."}, "notes": ["Charges from +3 to −3 were calculated, in a supercell of 48 atoms whose images lie 9.8 Å apart. There, at one mean-value k-point, away from Γ, VASP relaxed 19 defect structures with PBEsol, and then, with r²SCAN, the best at each charge that the defect held. A relaxation stops, often at its first step in the second functional, once it is predicted to gain under 4 meV more in the first or 8 meV in the second, and that gain is counted. One that runs out of steps may have up to 50 meV left. The size correction (after Kumagai and Oba) uses a static permittivity of 10.5 to 10.8 by axis.", "The remaining notes are on the crystal's structure and ground state.", "The gap in r²SCAN is typically 20 to 30% too narrow, by our tests."], "structure": {"cell": {"a": 5.242, "c": 10.356}, "sites": [["Be", "2a", 0, 0, 0], ["Zn", "2c", 0, 0.5, 0.25], ["Si", "2b", 0, 0, 0.5], ["Si", "2d", 0, 0.5, 0.75], ["P", "8g", 0.2372, 0.2519, 0.8803]], "relaxed_in": "r²SCAN", "starting_structure": "a calculated one from the Open Quantum Materials Database"}, "values": {"host_band_gap_eV": 1.97, "stable_charges": [1, 0, -1], "transition_levels": [{"charges": "+1/0", "above_valence_band_eV": 0.89, "below_conduction_band_eV": 1.08}, {"charges": "0/-1", "above_valence_band_eV": 1.34, "below_conduction_band_eV": 0.63}]}, "ground_state": {"method": "r²SCAN", "program": "our DFT code", "energy_above_hull_meV_per_atom": 10, "magnetic_order": "none"}, "notes_on_the_results": {"notes": ["VASP then ran HSE06 on four of the defect's structures and on the perfect cell, with the atoms held. Those are the states that were stable in r²SCAN or might become so, and the hybrid hasn't tested any other charge. The valence-band top is the perfect cell's highest level, moved by r²SCAN's step from its k-point to the true top, and the gap of 2.0 eV is HSE06's by our DFT code.", "As the Fermi level rises through the gap, the defect's charge goes from +1 to 0, then −1. (+1/0) lies 0.89 eV above the valence-band top and 1.08 eV below the conduction-band bottom. (0/−1) lies 1.34 eV above the valence-band top and 0.63 eV below the conduction-band bottom.", "Counting from the valence-band top, the study from r²SCAN's energies, in the same gap, has (+1/0) at 0.97 eV; (0/−1) at 1.40 eV.", "At a charge of +1, its nearest Be (at first 2.20 Å away) moves about 0.45 Å outwards, its 2 nearest Si (at first 2.26 Å away) move about 0.15 Å inwards, and its nearest Zn (at first 2.34 Å away) moves about 0.2 Å outwards. At a charge of 0, with one unpaired electron and 55% of the atoms' spin on two Si, its nearest Be (at first 2.20 Å away) moves about 0.4 Å outwards, its 2 nearest Si (at first 2.26 Å away) move by up to 0.2 Å inwards, and its nearest Zn (at first 2.34 Å away) moves about 0.3 Å inwards. At a charge of −1, its nearest Be (at first 2.20 Å away) moves about 0.45 Å outwards, its 2 nearest Si (at first 2.26 Å away) move about 0.15 Å inwards, and its nearest Zn (at first 2.34 Å away) moves about 0.75 Å inwards."]}, "run_times": {"this_property": ["Our DFT code, r²SCAN single point (8 atoms, 75 k-points): 6 s on 4 vCPUs (AMD EPYC).", "Our DFT code, HSE06 single point with band energies (8 atoms, 75 k-points, bands at 4 k-points): 61 s on 16 vCPUs (AMD EPYC).", "Our DFT code, r²SCAN single point with band energies (8 atoms, 128 k-points, bands at 4 k-points): 9 s on 4 vCPUs (AMD EPYC).", "Our DFT code, r²SCAN DFPT Γ-point phonons, permittivity and Born charges with their ground state (8 atoms, 5×5×5 k-mesh, further k-points of its own for the field's response): 15 s on 16 vCPUs (AMD EPYC).", "pydefect, finite-size charge corrections, 23 runs: 2 to 3 s each on 4 vCPUs (AMD EPYC), summing to 54 s.", "Its runs, timed or not, include those on the perfect crystal, and the semilocal search for the defect's structures."]}}